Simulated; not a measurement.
{"formula": "SrAg2MgF6", "space_group": "P2_1/c", "property": "effective masses", "method": {"name": "r²SCAN without spin–orbit coupling or phonons, as the bare bands' conductivity masses, averaged over each edge's carriers at 300 K", "program": "The DFT code and BoltzTraP2 26.3.1", "known_error": "We have no test on bands as narrow as its holes', whose masses depend strongly on the functional, and whose real carriers often hop as small polarons, while in our tests the electrons' masses of 12 semiconductors were 8% off HSE06's."}, "notes": ["A carrier's mass is the harmonic mean over directions.", "The distance to the next band is the least at one k-point, among the states within 0.1 eV of the edge.", "Values are capped at 50 mₑ. A heavier mass is only rough, and the interpolation's noise can make it far too light.", "Coordinates of k are in the reciprocal axes of the conventional cell.", "The remaining notes are on the crystal's structure and ground state.", "r²SCAN puts Cu's and Ag's filled d levels too high, so such a compound's gap is typically 1 to 2 eV too narrow, and can close."], "values": {"electron_mass_mₑ": 0.52, "electron_masses_by_direction_mₑ": {"along b": 0.51, "at 13° from a": 0.52, "at 13° from the normal to the ab plane": 0.54}, "electron_density_of_states_mass_mₑ": 0.52, "effective_density_of_conduction_states_at_300_K_per_cm3": 9.4e+18, "conduction_bottom_at": "Γ", "distance_to_the_next_conduction_band_eV": 2.0, "hole_mass_mₑ": 12, "hole_masses_by_direction_mₑ": {"along b": 6.6, "at 3° from a": 10, "at 3° from the normal to the ab plane": "over 50"}, "hole_density_of_states_mass_mₑ": 12, "effective_density_of_valence_states_at_300_K_per_cm3": 1e+21, "valence_top_at": "zone-boundary point k = (0.5, 0, 0)", "distance_to_the_next_valence_band_eV": 0.0}, "structure": {"cell": {"a": 5.778, "b": 5.971, "c": 10.028, "beta": 124.09}, "sites": [["Ag", "4e", 0.2703, 0.0556, 0.7509], ["Sr", "2a", 0, 0, 0], ["Mg", "2d", 0.5, 0, 0.5], ["F", "4e", 0.1578, 0.0559, 0.2779], ["F", "4e", 0.2839, 0.6774, 0.0599], ["F", "4e", 0.4027, 0.2238, 0.0712]], "relaxed_in": "r²SCAN", "starting_structure": "a calculated one from the Alexandria database"}, "ground_state": {"method": "r²SCAN", "program": "dft", "energy_above_hull_meV_per_atom": 65, "magnetic_order": "none"}, "notes_on_the_results": {"notes": ["Holes, whose edge lies at the zone-boundary point k = (0.5, 0, 0): 6.62 mₑ along b, 10.0 at 3° from a and 140 at 3° from the normal to the ab plane, with a harmonic mean of 11.6. Their density-of-states mass, with all bands and valleys, is 12.0 mₑ. At the edge's own wavevector, the next band lies 0.04 eV lower. Among the states within 0.1 eV of the edge, that vertical distance falls to zero."]}, "run_times": {"this_property": ["r²SCAN single point with band energies, 5 runs (20 atoms, 36 k-points): from 11 s (bands at 63 k-points) to 23 s (bands at 320 k-points) on 16 vCPUs (AMD EPYC), summing to 83 s.", "BoltzTraP2, band interpolation and Boltzmann transport (20 atoms, 9 bands, 419 irreducible k-points): 7 s on 4 vCPUs (Intel Xeon).", "Together these used 23 vCPU-minutes."]}}